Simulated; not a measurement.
{"formula": "GaGeO3", "space_group": "P-31m", "property": "elastic stiffness", "method": {"name": "r²SCAN, from the stresses under strains of about 1% with the atoms relaxed, at 0 K", "program": "dft", "known_error": "In our tests of r²SCAN on semiconductors and insulators without moments, the bulk modulus was typically 6% from the measured one (167 crystals), and the shear modulus 4%, mostly too high (57)."}, "notes": ["The constants are the independent ones, in Voigt's notation, with x along a and y in the plane of a and b.", "The first three moduli are a polycrystal's, as Hill's means of Reuss's and Voigt's bounds, and they give the sound speeds and the Debye temperature. The hydrostatic bulk modulus is a single crystal's, in the limit of zero pressure. The minimum conductivity is Cahill's estimate of what vibrations alone would carry in the same solid fully disordered, at high temperature, and isn't the crystal's.", "An elastically stable crystal can still have unstable vibrations.", "The remaining notes are on the crystal's structure and ground state.", "The gap in r²SCAN is typically 20 to 30% too narrow, by our tests."], "structure": {"cell": {"a": 4.956, "c": 5.845}, "sites": [["Ga", "2c", "1/3", "2/3", 0], ["Ge", "2e", 0, 0, 0.2933], ["O", "6k", 0.3378, 0, 0.1868]], "relaxed_in": "r²SCAN", "starting_structure": "a calculated one from the Alexandria database"}, "values": {"bulk_modulus_GPa": 137, "shear_modulus_GPa": 63.5, "young_modulus_GPa": 165, "poisson_ratio": 0.3, "elastically_stable": true, "elastic_constants_GPa": {"C11": 288, "C12": 100, "C13": 73.0, "C33": 192, "C44": 41.5, "C15": -17.2}, "density_g_per_cm3": 5.08, "hydrostatic_bulk_modulus_GPa": 133, "bulk_modulus_bounds_GPa": [133, 140], "shear_modulus_bounds_GPa": [56.7, 70.3], "universal_anisotropy_index": 1.3, "bulk_over_shear_modulus": 2.15, "young_moduli_along_x_y_z_GPa": [229, 229, 165], "linear_compressibilities_along_x_y_z_per_TPa": [1.86, 1.86, 3.79], "longitudinal_sound_speed_km_per_s": 6.6, "transverse_sound_speed_km_per_s": 3.53, "mean_sound_speed_km_per_s": 3.95, "debye_temperature_K": 507, "minimum_lattice_thermal_conductivity_W_per_m_K": 1.4}, "ground_state": {"method": "r²SCAN", "program": "dft", "energy_above_hull_meV_per_atom": 44, "magnetic_order": "none"}, "run_times": {"this_property": ["r²SCAN relaxation in a fixed cell for the elastic constants, 5 runs (10 atoms, 180 k-points): from 6 s (1 step) to 26 s (5 steps) on 4 vCPUs, summing to 98 s."]}}